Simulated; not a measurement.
{"formula": "Pd3Ag2Au3", "space_group": "Immm", "property": "relaxed structure and formation energy", "method": {"name": "r²SCAN", "program": "dft", "known_error": "On alloys and other crystals with few anions or none in our tests, it missed measured formation enthalpies by 0.05 eV per atom and volumes by 1.5% on average. Its competing phases and elements may have used any of our builds. Put on one zero, their energies agreed within 0.13 meV per atom in nine of ten, but about one magnetic run in fifty ended in another state."}, "notes": ["A learned potential took the relaxation's first steps, and DFT finished it. No distortion of lower symmetry was looked for, except any that an order of spins or orbitals brings, so the crystal may be unstable against one.", "The values with spin–orbit coupling rest on a further run, with no atom moved. All the others leave it out.", "The hull is built from a list of measured and predicted phases of these elements, in the same method. Most of those were relaxed by a learned potential and then loosely by DFT, which in a few left the potential's cell as it was.", "In our tests the cohesive energies of 22 transition metals missed by 0.4 eV per atom on average, and a compound carries its elements' errors in proportion.", "The states at the Fermi level are averaged over about 0.1 eV.", "A label such as Pd1 counts that element's sites, in the structure's order.", "The formation energy is relative to fcc Pd (ferromagnetic in r²SCAN, unlike the real metal; the moments lower that metal by about 10 meV per Pd atom), fcc Ag and fcc Au.", "Our list of phases has no other structure of this formula, so none was compared."], "values": {"formation_energy_eV_per_atom": -0.123, "energy_above_hull_meV_per_atom": 0, "cohesive_energy_eV_per_atom": 3.66, "band_gap_eV": 0.0, "states_at_fermi_level_per_eV_per_atom": 0.22, "unenhanced_sommerfeld_coefficient_mJ_per_K2_per_mol_of_atoms": 0.53, "density_g_per_cm3": 14.26, "volume_Å3_per_atom": 16.39, "magnetic_order": "none", "formation_energy_with_spin_orbit_eV_per_atom": -0.126, "band_gap_with_spin_orbit_eV": 0.0, "states_at_fermi_level_with_spin_orbit_per_eV_per_atom": 0.23, "dimensions_of_bonding": 3, "is_polar": false, "nearest_neighbours_Å": {"Pd–Au": 2.83, "Ag–Ag": 2.84}, "neighbours": {"Pd1": "8 Au (4 at 2.83 and 4 at 2.84 Å) and 4 Pd at 2.87 Å [cuboctahedron]", "Pd2": "6 Au (2 at 2.83 and 4 at 2.84 Å), 4 Ag (2 at 2.84 and 2 at 2.89 Å) and 2 Pd at 2.87 Å [cuboctahedron]", "Ag": "4 Ag at 2.84 Å, 4 Pd (2 at 2.84 and 2 at 2.89 Å) and 4 Au (2 at 2.85 and 2 at 2.88 Å) [cuboctahedron]", "Au1": "8 Pd (4 at 2.83 and 4 at 2.84 Å) and 4 Au at 2.87 Å [cuboctahedron]", "Au2": "6 Pd (2 at 2.83 and 4 at 2.84 Å), 4 Ag (2 at 2.85 and 2 at 2.88 Å) and 2 Au at 2.87 Å [cuboctahedron]"}, "lowest_mixture_of_other_formulas": [{"formula": "Pd2AgAu3", "space_group": "Fddd", "share_of_atoms": 0.404, "formation_energy_eV_per_atom": -0.126, "structure_is_from": "Alexandria"}, {"formula": "Pd3Ag3Au2", "space_group": "Pmmm", "share_of_atoms": 0.385, "formation_energy_eV_per_atom": -0.113, "structure_is_from": "Alexandria"}, {"formula": "Pd5Ag2Au4", "space_group": "P-1", "share_of_atoms": 0.211, "formation_energy_eV_per_atom": -0.114, "structure_is_from": "Alexandria"}], "energy_above_that_mixture_meV_per_atom": -4}, "structure": {"cell": {"a": 3.954, "b": 4.076, "c": 16.272}, "sites": [["Pd", "2a", 0, 0, 0], ["Pd", "4j", 0.5, 0, 0.3759], ["Ag", "4i", 0, 0, 0.2505], ["Au", "2c", 0.5, 0.5, 0], ["Au", "4j", 0.5, 0, 0.1244]], "relaxed_in": "r²SCAN", "before_relaxation": {"source": "a calculated one from the Open Quantum Materials Database", "space_group": "Immm", "cell": {"a": 3.991, "b": 4.116, "c": 16.367}, "sites": [["Pd", "2a", 0, 0, 0], ["Pd", "4j", 0.5, 0, 0.376], ["Ag", "4i", 0, 0, 0.2505], ["Au", "2c", 0.5, 0.5, 0], ["Au", "4j", 0.5, 0, 0.1242]]}}, "notes_on_the_results": {"notes": ["The relaxed crystal is itself among the listed phases, one from OQMD.", "No lower state came from starting with parallel spins."]}, "run_times": {"relaxation_and_ground_state": ["The learned potential PET-MAD, first guess at the structure, which DFT may not use (8 atoms): 13 s on 4 vCPUs (AMD EPYC).", "r²SCAN single point, 5 runs (8 atoms): from 9 s (243 k-points, light settings) to 24 s (675 k-points) on 4 vCPUs (AMD EPYC), summing to 76 s.", "r²SCAN relaxation (8 atoms, 320 k-points, 5 steps): 10 s on 16 vCPUs (AMD EPYC).", "r²SCAN single point with band energies (8 atoms, 320 k-points, bands at 282 k-points): 10 s on 16 vCPUs (AMD EPYC).", "r²SCAN single point with density of states (8 atoms, 144 k-points, 1,152-point k-mesh for the density of states): 27 s on 4 vCPUs (AMD EPYC).", "r²SCAN+SOC single point with density of states (8 atoms, 144 k-points, 1,152-point k-mesh for the density of states): 30 s on 16 vCPUs (AMD EPYC).", "Together these used 21 vCPU-minutes."]}}